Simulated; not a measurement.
{"formula": "Ag4TeO5", "space_group": "I4/m", "property": "relaxed structure and formation energy", "method": {"name": "r²SCAN", "program": "dft", "known_error": "On oxides and halides in our tests, it missed measured formation enthalpies by 0.07 eV per atom and volumes by 1% on average. Its competing phases and elements may have used one too. Put on one zero, their energies agreed within 0.13 meV per atom in nine of ten, but about one magnetic run in fifty ended in another state."}, "notes": ["A learned potential took the relaxation's first steps, and DFT finished it. No distortion of lower symmetry was looked for, except any that an order of spins or orbitals brings, so the crystal may be unstable against one.", "The values with spin–orbit coupling rest on a further run, with no atom moved. All the others leave it out.", "The hull is built from a list of measured and predicted phases of these elements, in the same method. Most of those were relaxed by a learned potential and then loosely by DFT, which in a few left the potential's cell as it was.", "In our tests the cohesive energies of 22 transition metals missed by 0.4 eV per atom on average, and a compound carries its elements' errors in proportion.", "A label such as O1 counts that element's sites, in the structure's order.", "The formation energy is relative to fcc Ag, trigonal Te and O₂ molecules.", "r²SCAN puts Cu's and Ag's filled d levels too high, so such a compound's gap is typically 0.8 to 1.5 eV too narrow, and can close."], "caution": "Some of these results are doubtful; see the notes after them.", "structure": {"cell": {"a": 8.395, "c": 3.901}, "sites": [["Ag", "8h", 0.142, 0.3822, 0], ["Te", "2a", 0, 0, 0], ["O", "2b", 0, 0, 0.5], ["O", "8h", 0.0848, 0.7866, 0]], "relaxed_in": "r²SCAN", "before_relaxation": {"source": "a calculated one from the Alexandria database", "space_group": "I4/m", "cell": {"a": 8.551, "c": 3.952}, "sites": [["Ag", "8h", 0.1426, 0.3817, 0], ["Te", "2a", 0, 0, 0], ["O", "2b", 0, 0, 0.5], ["O", "8h", 0.0814, 0.7851, 0]]}}, "values": {"formation_energy_eV_per_atom": -0.532, "energy_above_hull_meV_per_atom": 18, "cohesive_energy_eV_per_atom": 3.33, "band_gap_eV": 0.12, "gap_is_direct": false, "least_direct_gap_eV": 0.28, "density_g_per_cm3": 7.72, "volume_Å3_per_atom": 13.75, "magnetic_order": "none", "formation_energy_with_spin_orbit_eV_per_atom": -0.523, "band_gap_with_spin_orbit_eV": 0.11, "least_direct_gap_with_spin_orbit_eV": 0.26, "dimensions_of_bonding": 3, "is_polar": false, "nearest_neighbours_Å": {"Te–O": 1.93, "Ag–O": 2.31}, "neighbours": {"Ag": "4 O (2 at 2.31, 1 at 2.37 and 1 at 2.57 Å) and 5 Ag (4 at 2.93 and 1 at 3.10 Å)", "Te": "6 O (4 at 1.93 and 2 at 1.95 Å) [TeO₆ octahedron]", "O1": "2 Te at 1.95 Å (180° apart)", "O2": "1 Te at 1.93 Å and 4 Ag (2 at 2.31, 1 at 2.37 and 1 at 2.57 Å)"}, "lowest_mixture_of_other_formulas": [{"formula": "Ag6TeO6", "space_group": "R-3", "share_of_atoms": 0.65, "formation_energy_eV_per_atom": -0.48, "structure_is_by_analogy": true}, {"formula": "Ag2TeO4", "space_group": "C2/c", "share_of_atoms": 0.35, "formation_energy_eV_per_atom": -0.679, "structure_is_from": "the Materials Project"}], "energy_above_that_mixture_meV_per_atom": 18}, "notes_on_the_results": {"notes": ["With a gap as narrow as this crystal's, r²SCAN can put the wrong valley lowest, as it does in Ge.", "Through its 4 O, Ag shares edges with 2 Ag and 1 Te, and corners with 8 Ag (Ag–O–Ag 77 to 157°) and 2 Te. Through its 6 O, Te shares edges with 4 Ag, and corners with 8 Ag and 2 Te (Te–O–Te 180°).", "Another structure of this formula, one from the Materials Project in space group C2/c, lies 8 meV per atom below the crystal. That structure has a formation energy of −0.540 eV per atom and 13.8 Å³ per atom, and is listed with 40 atoms in its primitive cell. On its own mesh of k-points, that structure's gap is 0.3 eV in r²SCAN (a full calculation, which looks between those k-points, may find it up to 1 eV narrower, or closed).", "No lower state came from starting with parallel or opposed spins.", "The band gap is indirect, from the zone-boundary point k = (1, 0, 0) to Γ. The least direct gap lies at Γ. Here k is in the reciprocal axes of the conventional cell.", "Spin–orbit coupling changes the gap by at most a third, and on average narrows the direct gaps by under a third of the least one, so the bands are taken not to be inverted by it."]}, "run_times": {"relaxation_and_ground_state": ["The learned potential PET-MAD, first guess at the structure, which DFT may not use (10 atoms): 12 s on 4 vCPUs (AMD EPYC).", "r²SCAN single point, 8 runs (10 atoms): from 4 s to 11 s (both of those: 81 k-points, spin-polarised, light settings) on 4 vCPUs (AMD EPYC), summing to 59 s.", "r²SCAN relaxation (10 atoms, 320 k-points, 7 steps): 10 s on 16 vCPUs (AMD EPYC).", "r²SCAN single point with band energies (10 atoms, 160 k-points, bands at 166 k-points): 7 s on 16 vCPUs (AMD EPYC).", "r²SCAN single point with band energies, 2 runs (10 atoms, 160 k-points): 8 s (bands at 16 k-points) and 19 s (bands at 10 k-points) on 4 vCPUs.", "r²SCAN+SOC single point with band energies, 2 runs (10 atoms, 81 k-points): 5 s (with a search for the band edges over many further k-points) and 7 s (bands at 10 k-points) on 16 vCPUs (AMD EPYC).", "Together these used 14 vCPU-minutes."]}}